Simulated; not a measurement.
{"formula": "CaGa2(SeO3)4", "space_group": "P-1", "property": "relaxed structure and formation energy", "method": {"name": "r²SCAN", "program": "dft", "known_error": "On oxides and halides in our tests, it missed measured formation enthalpies by 0.07 eV per atom and volumes by 1% on average. Its competing phases and elements may have used any of our builds. Put on one zero, their energies agreed within 0.13 meV per atom in nine of ten, but about one magnetic run in fifty ended in another state."}, "notes": ["A learned potential took the relaxation's first steps, and DFT finished it. No distortion of lower symmetry was looked for, except any that an order of spins or orbitals brings, so the crystal may be unstable against one.", "The hull is built from a list of measured and predicted phases of these elements, in the same method. Most of those were relaxed by a learned potential and then loosely by DFT, which in a few left the potential's cell as it was.", "A label such as Ga1 counts that element's sites, in the structure's order.", "The formation energy is relative to fcc Ca, α-Ga, trigonal Se and O₂ molecules.", "Our list of phases has no other structure of this formula, so none was compared.", "The gap in r²SCAN is typically 20 to 30% too narrow, by our tests."], "structure": {"cell": {"a": 5.108, "b": 6.839, "c": 14.503, "alpha": 85.51, "beta": 88.85, "gamma": 83.54}, "sites": [["Ca", "2i", 0.0748, 0.001, 0.2497], ["Ga", "1a", 0, 0, 0], ["Ga", "1b", 0, 0, 0.5], ["Ga", "2i", 0.4615, 0.4969, 0.2506], ["Se", "2i", 0.0379, 0.4459, 0.8798], ["Se", "2i", 0.0408, 0.5534, 0.6195], ["Se", "2i", 0.4593, 0.1897, 0.5898], ["Se", "2i", 0.4815, 0.1905, 0.0883], ["O", "2i", 0.0055, 0.2823, 0.972], ["O", "2i", 0.0783, 0.7132, 0.5264], ["O", "2i", 0.1041, 0.6597, 0.2084], ["O", "2i", 0.1825, 0.6582, 0.7082], ["O", "2i", 0.1968, 0.0573, 0.6106], ["O", "2i", 0.2145, 0.9339, 0.887], ["O", "2i", 0.2892, 0.4016, 0.3609], ["O", "2i", 0.2937, 0.0005, 0.4125], ["O", "2i", 0.3005, 0.9955, 0.0845], ["O", "2i", 0.3709, 0.4081, 0.8613], ["O", "2i", 0.3815, 0.2466, 0.1982], ["O", "2i", 0.4926, 0.7594, 0.2987]], "relaxed_in": "r²SCAN", "before_relaxation": {"source": "a guess, made by putting other elements into another crystal's structure, and relaxing or resizing it with learned potentials", "space_group": "P-1", "cell": {"a": 5.106, "b": 6.844, "c": 14.526, "alpha": 85.64, "beta": 88.93, "gamma": 83.72}, "sites": [["Ca", "2i", 0.076, 0, 0.2501], ["Ga", "1a", 0, 0, 0], ["Ga", "1b", 0, 0, 0.5], ["Ga", "2i", 0.4623, 0.4959, 0.2506], ["Se", "2i", 0.0372, 0.4463, 0.8795], ["Se", "2i", 0.0393, 0.554, 0.6201], ["Se", "2i", 0.4575, 0.1909, 0.5889], ["Se", "2i", 0.4837, 0.1897, 0.0877], ["O", "2i", 0.0073, 0.2819, 0.9714], ["O", "2i", 0.0778, 0.7126, 0.5269], ["O", "2i", 0.104, 0.6594, 0.2089], ["O", "2i", 0.1806, 0.6595, 0.7089], ["O", "2i", 0.1925, 0.0603, 0.6105], ["O", "2i", 0.2112, 0.9323, 0.8868], ["O", "2i", 0.2908, 0.3995, 0.3604], ["O", "2i", 0.2982, 0.0002, 0.4142], ["O", "2i", 0.3045, 0.9934, 0.0831], ["O", "2i", 0.3707, 0.4094, 0.8608], ["O", "2i", 0.3808, 0.2454, 0.1975], ["O", "2i", 0.4923, 0.7583, 0.2996]]}}, "values": {"formation_energy_eV_per_atom": -1.467, "energy_above_hull_meV_per_atom": 0, "cohesive_energy_eV_per_atom": 4.2, "band_gap_eV": 4.68, "gap_is_direct": false, "least_direct_gap_eV": 4.71, "density_g_per_cm3": 4.55, "volume_Å3_per_atom": 13.21, "magnetic_order": "none", "dimensions_of_bonding": 3, "is_polar": false, "nearest_neighbours_Å": {"Se–O": 1.69, "Ga–O": 1.92, "Ca–O": 2.44}, "neighbours": {"Ca": "8 O at 2.44 to 2.65 Å", "Ga1 and Ga2": "6 O at 1.94 to 2.01 Å [GaO₆ octahedron, angles 83 to 97°]", "Ga3": "6 O at 1.92 to 2.10 Å [GaO₆ octahedron, angles 78 to 101°]", "Se1, Se2, Se3 and Se4": "3 O at 1.69 to 1.73 Å [SeO₃ trigonal pyramid]", "O1, O2, O7 and O10": "1 Se at 1.69 to 1.71 Å and 1 Ga at 1.92 to 1.97 Å (Se–O–Ga 123 to 140°)", "O3, O4, O5, O6, O8, O9, O11 and O12": "1 Se at 1.71 to 1.73 Å, 1 Ga at 1.95 to 2.10 Å (Se–O–Ga 112 to 128°) and 1 Ca at 2.44 to 2.65 Å"}, "shortest_distances_of_other_pairs_Å": {"Ca–Ga": 3.64}, "lowest_mixture_of_other_formulas": [{"formula": "Ga2(SeO3)3", "space_group": "P6_3/m", "share_of_atoms": 0.614, "formation_energy_eV_per_atom": -1.233, "structure_is_by_analogy": true}, {"formula": "Ca2(Se2O5)(SeO3)", "space_group": "P-1", "share_of_atoms": 0.342, "formation_energy_eV_per_atom": -1.759, "structure_is_from": "the Materials Project"}, {"formula": "Ga2O3", "space_group": "C2/m", "share_of_atoms": 0.044, "formation_energy_eV_per_atom": -2.087, "structure_is_from": "the Materials Project"}], "energy_above_that_mixture_meV_per_atom": -16}, "notes_on_the_results": {"notes": ["Through its 8 O, Ca shares edges with 3 Ga and 2 Se, and corners with 2 Ga and 4 Se. Through their 6 O, Ga1 and Ga2 each share edges with 2 Ca, and corners with 6 Se. Through its 6 O, Ga3 shares an edge with 1 Ca, and corners with 2 Ca and 6 Se. Through their 3 O, Se1 and Se2 each share corners with 1 Ca and 3 Ga. Through their 3 O, Se3 and Se4 each share an edge with 1 Ca, and corners with 1 Ca and 3 Ga.", "The relaxed crystal is itself among the listed phases, one built by analogy with a form of SrGa₂Se₄O₁₂.", "No moments survive from a start with parallel spins.", "The band gap is indirect, from the zone-boundary point k = (0.5, 0, 0.5) to a point near k = (0.24, 0.35, −0.39). The least direct gap lies at a point near k = (0.22, 0.22, −0.35). Here k is in the reciprocal axes of the conventional cell."]}, "run_times": {"relaxation_and_ground_state": ["The learned potential PET-MAD, first guess at the structure, which DFT may not use (38 atoms): 23 s on 4 vCPUs (AMD EPYC).", "r²SCAN single point, 2 runs (38 atoms): 19 s (24 k-points, spin-polarised) and 29 s (80 k-points) on 16 vCPUs (AMD EPYC).", "r²SCAN relaxation (38 atoms, 24 k-points, 5 steps): 20 s on 16 vCPUs (AMD EPYC).", "r²SCAN single point with band energies, 3 runs (38 atoms, 24 k-points): from 24 s (bands at 83 k-points) to 45 s (bands at 90 k-points) on 16 vCPUs (AMD EPYC), summing to 95 s.", "Together these used 45 vCPU-minutes."]}}